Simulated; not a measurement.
{"formula": "Bi3InS6", "space_group": "R3m", "property": "Bader charges", "method": {"name": "r²SCAN+rVV10, with Bader's analysis of the density", "program": "our DFT code", "known_error": "In our tests on over 100 crystals, our DFT code's and VASP's mean charges of an element differed by 0.01 e in the median, and by about 0.3 e at most, in perchlorates, where our DFT code's match a calculation with all the electrons."}, "notes": ["Sites are numbered by element in the order of the structure's list, and are given only where an element's atoms differ by 0.05 e or more.", "A Bader charge is not an oxidation state: in a salt it's usually smaller, and in an alloy it also counts how the atoms share the space.", "Our own script averages the atoms' charges, and gives any maximum of the density on a bond between two like atoms of a non-metal or metalloid to those atoms.", "The values leave out spin–orbit coupling.", "The remaining notes are on the crystal's structure and ground state.", "The ground state's two gaps alone don't show whether spin–orbit coupling has inverted the bands.", "Without spin–orbit coupling, the gap in r²SCAN+rVV10 of a compound of Pb, Bi or Po can be far wider than the real one, as it is in PbTe and Bi₂Te₃.", "With spin–orbit coupling a gap in r²SCAN+rVV10 is usually too narrow, unless the bands are inverted, so it needn't be nearer the real one than the gap without."], "caution": "The crystal's structure or ground state is in some doubt; see the notes after the results.", "structure": {"cell": {"a": 3.96, "c": 55.662}, "sites": [["Bi", "3a", 0, 0, 0], ["Bi", "3a", 0, 0, 0.103], ["Bi", "3a", 0, 0, 0.5041], ["In", "3a", 0, 0, 0.6022], ["S", "3a", 0, 0, 0.197], ["S", "3a", 0, 0, 0.2993], ["S", "3a", 0, 0, 0.41], ["S", "3a", 0, 0, 0.6927], ["S", "3a", 0, 0, 0.8034], ["S", "3a", 0, 0, 0.915]], "relaxed_in": "r²SCAN+rVV10", "starting_structure": "a calculated one, made by putting other elements into a structure from the Materials Project or the Crystallography Open Database and relaxing it with the learned potential PET-OMat"}, "values": {"mean_charges_e": {"Bi": 1.32, "In": 1.4, "S": -0.89}, "charges_of_unlike_sites_e": {"S1": -0.79, "S2": -1.06, "S3": -0.81, "S4": -0.79, "S5": -1.03, "S6": -0.87}, "mean_basin_volumes_Å3": {"Bi": 22.0, "In": 16.5, "S": 28.3}}, "ground_state": {"method": "r²SCAN+rVV10", "program": "our DFT code", "energy_above_hull_meV_per_atom": 42, "magnetic_order": "none"}, "notes_on_the_results": {"notes": ["The remaining notes are on the crystal's structure and ground state.", "The crystal's relaxation moved far from the starting structure."]}, "run_times": {"this_property": ["Our DFT code, r²SCAN+rVV10 single point with Bader charges (10 atoms, 196 k-points): 23 s on 4 vCPUs (AMD EPYC)."]}}